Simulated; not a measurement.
{"formula": "Hf3Zr4", "space_group": "P6_3/m", "property": "relaxed structure and formation energy", "method": {"name": "r²SCAN", "program": "dft", "known_error": "On alloys and other crystals with few anions or none in our tests, it missed measured formation enthalpies by 0.05 eV per atom and volumes by 1.5% on average. Its competing phases and elements may have used any of our builds. Put on one zero, their energies agreed within 0.13 meV per atom in nine of ten, but about one magnetic run in fifty ended in another state."}, "notes": ["A learned potential took the relaxation's first steps, and DFT finished it. No distortion of lower symmetry was looked for, except any that an order of spins or orbitals brings, so the crystal may be unstable against one.", "The values with spin–orbit coupling rest on a further run, with no atom moved. All the others leave it out.", "The hull is built from a list of measured and predicted phases of these elements, in the same method. Most of those were relaxed by a learned potential and then loosely by DFT, which in a few left the potential's cell as it was.", "In our tests the cohesive energies of 22 transition metals missed by 0.4 eV per atom on average, and a compound carries its elements' errors in proportion.", "The states at the Fermi level are averaged over about 0.1 eV.", "A label such as Zr1 counts that element's sites, in the structure's order.", "The formation energy is relative to hcp Hf and ω-Zr (lower in r²SCAN than its usual form)."], "structure": {"cell": {"a": 8.538, "c": 5.106}, "sites": [["Hf", "6h", 0.0456, 0.2343, 0.25], ["Zr", "2c", "1/3", "2/3", 0.25], ["Zr", "6h", 0.4715, 0.3781, 0.25]], "relaxed_in": "r²SCAN", "before_relaxation": {"source": "a calculated one from the Open Quantum Materials Database", "space_group": "P6_3/m", "cell": {"a": 8.506, "c": 5.123}, "sites": [["Hf", "6h", 0.0461, 0.2349, 0.25], ["Zr", "2c", "1/3", "2/3", 0.25], ["Zr", "6h", 0.4719, 0.3783, 0.25]]}}, "values": {"formation_energy_eV_per_atom": 0.009, "energy_above_hull_meV_per_atom": 35, "cohesive_energy_eV_per_atom": 5.97, "band_gap_eV": 0.0, "states_at_fermi_level_per_eV_per_atom": 0.72, "unenhanced_sommerfeld_coefficient_mJ_per_K2_per_mol_of_atoms": 1.7, "density_g_per_cm3": 9.28, "volume_Å3_per_atom": 23.02, "magnetic_order": "none", "formation_energy_with_spin_orbit_eV_per_atom": 0.007, "band_gap_with_spin_orbit_eV": 0.0, "states_at_fermi_level_with_spin_orbit_per_eV_per_atom": 0.73, "dimensions_of_bonding": 3, "is_polar": false, "nearest_neighbours_Å": {"Hf–Hf": 3.14, "Hf–Zr": 3.16, "Zr–Zr": 3.17}, "neighbours": {"Hf": "6 Hf (4 at 3.14 and 2 at 3.18 Å) and 6 Zr at 3.16 to 3.27 Å [anticuboctahedron]", "Zr1": "9 Zr (6 at 3.17 and 3 at 3.22 Å) and 3 Hf at 3.25 Å [anticuboctahedron]", "Zr2": "5 Hf at 3.16 to 3.27 Å and 7 Zr (4 at 3.17, 1 at 3.22 and 2 at 3.27 Å) [anticuboctahedron]"}, "lowest_mixture_of_other_formulas": [{"formula": "HfZr2", "space_group": "P6/mmm", "share_of_atoms": 0.857, "formation_energy_eV_per_atom": -0.03, "structure_is_from": "OQMD"}, {"formula": "Hf", "share_of_atoms": 0.143}], "energy_above_that_mixture_meV_per_atom": 35}, "notes_on_the_results": {"notes": ["No lower state came from starting with parallel or opposed spins."]}, "run_times": {"relaxation_and_ground_state": ["The learned potential PET-MAD, first guess at the structure, which DFT may not use (14 atoms): 17 s on 4 vCPUs (AMD EPYC).", "r²SCAN single point, 8 runs (14 atoms): from 12 s (112 k-points, light settings) to 1.9 min (112 k-points, spin-polarised, light settings) on 4 vCPUs, summing to 5.6 min.", "r²SCAN single point, 4 runs (14 atoms): from 12 s (360 k-points) to 32 s (112 k-points, spin-polarised, light settings) on 16 vCPUs (AMD EPYC), summing to 90 s.", "r²SCAN relaxation (14 atoms, 200 k-points, 4 steps): 15 s on 16 vCPUs (AMD EPYC).", "r²SCAN single point with band energies (14 atoms, 200 k-points, bands at 108 k-points): 15 s on 16 vCPUs (AMD EPYC).", "r²SCAN single point with density of states (14 atoms, 96 k-points, 768-point k-mesh for the density of states): 13 s on 16 vCPUs (AMD EPYC).", "r²SCAN+SOC single point with density of states (14 atoms, 96 k-points, 768-point k-mesh for the density of states): 48 s on 16 vCPUs (AMD EPYC).", "Together these used 72 vCPU-minutes."]}}